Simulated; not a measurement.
{"material": "amorphous InGaZnO₄", "defect": "Ga in place of Zn", "method": "These results are calculated by density functional theory, in the hybrid HSE06 unless a key names another functional. The film is modelled by 6 periodic cells, with no surface, which were chosen from 8 for a low energy and a wide gap. First the learned potential PET-MAD-S 1.6 quenched them from the melt at about 60 K/ps, with springs to keep hot anions from pairing. r²SCAN then aged each by keeping whichever of over 100 local disturbances lowered it, and r²SCAN+rVV10 relaxed it to zero stress. Plain r²SCAN then relaxed its atoms once more. Each site is a random Zn atom of a cell. The film only relaxes about the defect, and isn't melted or annealed with it, so an impurity that was there during growth may be bonded otherwise. Our plane-wave PAW DFT code relaxed each charge at fixed volume and spin, first in r²SCAN (500 eV) from distorted starts and from the neighbouring charges' structures, and then in HSE06 (450 eV) from the best of those, at the k-point (¼, ¼, ¼), with Γ too for the band edges. Spin–orbit coupling and zero-point motion are left out. Charged cells have Kumagai and Oba's correction, and vertical levels that of Gake et al., both in our own code, with the film's dielectric constants from perturbation theory in r²SCAN, at Γ in one to three of its cells.", "known_error": "In our tests, mostly on vacancies, H and main-group guests in oxides and nitrides, a site's thermodynamic level in HSE06 moved by 0.05 eV in VASP at the same structures (root mean square), by 0.2 in a cell four times as large, and by 0.2 with 60% more starts, which moved a mean of six sites by 0.1. Most hardly moved, and a few by 1 eV or more. Those starts moved HSE06's vertical levels by 0.4 eV, and formation energies in both HSE06 and r²SCAN by 0.2, apart from two sites in Si₃N₄. Where we compared them, HSE06's gaps of such cells lay from about 1.5 eV under measured ones (SiO₂ and AlN) to about 1 over (Nb₂O₅), so whether a level near an edge is in a real film's gap isn't settled.", "check_against_measurements": "In HSE06, eleven vertical levels in amorphous oxides were 0.9 eV from measured absorption, photoemission and detrapping energies (root mean square), which misses our bar of 0.6, though an absorption also has the attraction that these leave out. The error in a change was 1.2 eV, against 2.1 for predicting none. HSE06's thermodynamic levels in two silicate glasses failed against redox potentials in melts: under 80% of pairs were in order, and changes were worse than predicting none. A melt compensates each charge and these cells don't, and the errors follow the defect's charge, by about 1 eV for each unit.", "definitions": "A level is the Fermi level at which two relaxed charges are equal in energy, whatever barrier lies between them. A vertical level keeps the atoms of its first charge, and has no attraction between electron and hole. Each method's edges are its own highest filled and lowest empty levels of the same cell with nothing added. They can be tail states, and they and the film's own traps can lie on the miscoordinated atoms that a fast quench leaves. U is the level at which a charge gains an electron less that at which it loses one. It is given only at sites where every carrier is on or beside the defect, and the spin on the Ga changes in both steps with no bond between anions made or broken, so its mean needn't be the difference of the mean levels. A carrier counts as spread if under about half of it lies in a sphere of 15 atoms' volume. So small a cell can't hold a shallow, hydrogen-like state. A state with no unpaired electron is spin-restricted. Each method has its own state of each charge, which is the lowest that it found, except that one with a spread carrier has to be 0.7 eV lower to count, and one with a carrier trapped elsewhere 0.5 eV. Charges that weren't tried can be lower, as the film itself can trap further carriers. A bond is any contact within 0.45 Å of the covalent radii's sum that no third atom bridges at over 80°. Formation energies have the Fermi level at the method's own valence edge, and exchange atoms with α-Ga and hcp Zn. They leave out what the glass itself gained, where undoing the defect shows a gain. If the Ga held all the change, its formal valence would be the charge plus 2. An atom's spin or share is that in its Voronoi cell.", "charges_tried": ["+1", "0", "−1"], "site": "5 of 6", "place_angstrom": [2.28, 5.76, 1.36], "bonds_of_the_Zn_that_was_there_in_r2scan": "O at 1.94, O at 1.95, O at 1.96, O at 2.01 Å", "the_host_cells_atoms_by_number_of_bonds_in_r2scan": {"Ga": {"4": 8, "5": 6, "6": 1}, "In": {"5": 9, "6": 6}, "O": {"3": 26, "4": 33, "5": 1}, "Zn": {"4": 9, "5": 6}}, "structure_before_relaxing_made_from_the_r2scan_host": {"lattice_angstrom": [[10.6, -0.059, 0.395], [-0.066, 11.175, 0.141], [0.393, 0.138, 10.858]], "positions_angstrom": {"Ga1": [1.38, 1.58, 4.5], "Ga2": [7.53, 7.0, 7.79], "Ga3": [9.62, 3.79, 11.62], "Ga4": [6.83, 8.03, 1.94], "Ga5": [9.24, 5.79, 5.77], "Ga6": [1.79, 3.6, 10.09], "Ga7": [7.7, 9.01, 9.91], "Ga8": [8.9, 9.95, 2.84], "Ga9": [10.63, 9.94, 10.48], "Ga10": [6.16, 10.02, 4.34], "Ga11": [10.18, 0.3, 7.82], "Ga12": [4.55, 5.73, 8.02], "Ga13": [0.6, 0.94, 1.08], "Ga14": [3.79, 7.86, 2.95], "Ga15": [2.96, 10.73, 3.1], "In16": [4.74, 8.88, 8.29], "In17": [4.04, 1.18, 6.01], "In18": [5.61, 6.95, 5.17], "In19": [6.97, 5.19, 2.85], "In20": [2.23, 6.42, 6.03], "In21": [8.05, 1.34, 9.71], "In22": [6.56, 4.03, 5.97], "In23": [4.73, 2.64, 8.94], "In24": [10.04, 5.07, 8.82], "In25": [2.7, 0.05, 8.93], "In26": [8.59, 1.82, 3.44], "In27": [10.65, 8.45, 7.77], "In28": [0.81, 7.82, 3.64], "In29": [9.82, 7.12, 0.9], "In30": [0.23, 4.5, 3.02], "O31": [0.6, 2.84, 11.37], "O32": [8.21, 6.08, 9.19], "O33": [2.21, 4.14, 2.46], "O34": [0.51, 6.43, 2.05], "O35": [2.48, 11.25, 4.87], "O36": [0.88, 3.6, 8.49], "O37": [1.32, 8.24, 10.39], "O38": [10.33, 5.34, 10.89], "O39": [8.12, 6.76, 2.06], "O40": [5.58, 7.15, 3.04], "O41": [2.74, 2.77, 5.14], "O42": [0.54, 1.57, 6.31], "O43": [2.83, 6.67, 3.99], "O44": [5.39, 4.55, 9.18], "O45": [3.86, 10.44, 7.25], "O46": [8.47, 1.33, 7.61], "O47": [1.84, 1.09, 2.49], "O48": [6.68, 8.7, 5.5], "O49": [3.15, 2.37, 10.46], "O50": [8.86, 3.96, 2.55], "O51": [7.97, 11.05, 4.67], "O52": [1.2, -0.35, -0.07], "O53": [6.78, 8.56, 8.34], "O54": [3.13, 1.77, 7.86], "O55": [9.65, 8.81, 4.06], "O56": [5.58, 0.54, 4.77], "O57": [8.51, 3.34, 10.25], "O58": [6.19, 5.92, 7.02], "O59": [2.16, 9.14, 2.52], "O60": [5.65, 2.38, 6.96], "O61": [4.06, 10.01, 10.06], "O62": [4.07, 7.58, 6.56], "O63": [4.29, 9.35, 4.07], "O64": [10.51, 2.56, 4.36], "O65": [3.48, 7.29, 1.2], "O66": [7.12, 10.67, 10.28], "O67": [7.86, 2.65, 5.19], "O68": [10.95, 5.73, 5.14], "O69": [5.98, 4.92, 0.96], "O70": [9.68, 0.44, 2.34], "O71": [9.35, 9.18, 1.2], "O72": [4.34, 11.2, 1.99], "O73": [1.4, 8.38, 5.66], "O74": [4.21, 7.08, 9.25], "O75": [0.95, 6.62, 7.83], "O76": [9.0, 7.33, 6.73], "O77": [7.11, 1.85, 1.99], "O78": [5.32, 4.84, 4.45], "O79": [6.61, 8.07, 11.09], "O80": [1.01, 10.21, 8.31], "O81": [9.51, 10.02, 7.08], "O82": [9.87, 11.61, 9.85], "O83": [7.02, 9.69, 2.68], "O84": [9.47, 8.56, 9.65], "O85": [2.6, 5.19, 10.42], "O86": [4.55, 2.83, 2.53], "O87": [6.02, 1.85, 10.33], "O88": [9.13, 4.42, 7.02], "O89": [7.72, 5.6, 4.8], "O90": [3.25, 4.88, 7.04], "Zn91": [2.38, 8.95, 0.52], "Zn92": [7.26, 0.97, 6.08], "Zn93": [7.14, 4.77, 10.0], "Zn94": [3.66, 4.05, 3.83], "Zn95": [3.07, 9.4, 5.75], "Zn96": [8.57, 9.28, 5.63], "Zn97": [1.99, 3.18, 6.99], "Zn98": [5.28, 6.62, 10.97], "Zn99": [5.12, -0.26, 0.12], "Zn100": [5.55, 1.21, 2.92], "Zn101": [5.82, 2.95, 1.01], "Zn102": [2.97, 2.49, 1.53], "Zn103": [9.54, 2.65, 6.36], "Zn104": [2.14, 6.77, 9.43], "Ga105": [2.28, 5.76, 1.36]}}, "gap_in_hse06_ev": 2.5, "gap_in_r2scan_ev": 1.34, "levels": [{"charges": "+1/0", "above_valence_edge_in_hse06_ev": null, "below_conduction_edge_in_hse06_ev": null, "notes_on_hse06": ["Here there is no value, as a carrier is spread over the cell at charge 0."]}, {"charges": "0/−1", "above_valence_edge_in_hse06_ev": null, "below_conduction_edge_in_hse06_ev": null, "notes_on_hse06": ["Here there is no value, as a carrier is spread over the cell at charge 0 and −1."]}], "states_in_hse06": [{"charge": "+1", "unpaired_electrons": 0, "lowest_of_the_charges_tried_at_fermi_levels": "throughout the gap", "formation_energy_in_r2scan_ev": -2.51, "correction_included_in_hse06_ev": 0.15, "bonds_of_the_added_Ga": "O at 1.83, O at 1.84, O at 1.86, O at 1.88 Å", "unpaired_electrons_tried_in_either_method": [0], "starts": {"HSE06": 1, "r²SCAN": 6}, "largest_force_ev_per_angstrom": 0.042, "relaxed_positions_of_atoms_that_moved_over_0.15_angstrom": {"O65": [3.45, 7.1, 1.26], "O85": [2.51, 5.26, 10.54]}}, {"charge": "0", "unpaired_electrons": 1, "carriers": "some spread over the cell", "bonds_of_the_added_Ga": "O at 1.83, O at 1.84, O at 1.86, O at 1.88 Å", "atoms_with_most_spin": [{"atom": "In19", "spin": 0.03, "from_the_added_atom_angstrom": 5.0, "bonds": "O at 2.10, O at 2.13, O at 2.14, O at 2.26, O at 2.35, O at 2.45 Å"}], "unpaired_electrons_tried_in_either_method": [1], "starts": {"HSE06": 2, "r²SCAN": 11}, "largest_force_ev_per_angstrom": 0.018, "relaxed_positions_of_atoms_that_moved_over_0.15_angstrom": {"O65": [3.44, 7.11, 1.25], "O85": [2.51, 5.26, 10.54]}}, {"charge": "−1", "unpaired_electrons": 0, "carriers": "some spread over the cell", "bonds_of_the_added_Ga": "O at 1.84, O at 1.84, O at 1.86, O at 1.88 Å", "other_minima": [{"uncorrected_energy_over_this_in_hse06_ev": 0.78, "unpaired_electrons": 2}], "unpaired_electrons_tried_in_either_method": [0, 2], "starts": {"HSE06": 2, "r²SCAN": 19}, "largest_force_ev_per_angstrom": 0.035, "relaxed_positions_of_atoms_that_moved_over_0.15_angstrom": {"O65": [3.44, 7.11, 1.24], "O85": [2.51, 5.25, 10.53]}}]}